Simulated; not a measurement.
{"material": "amorphous SiO₂/largely crystalline HfO₂ with an oxide layer of 50% Ca and 50% Dy", "family": "dipole layers between amorphous silica and largely crystalline hafnia", "design": {"dopant": "Ca", "codopant": "Dy", "share": 50}, "added_cations_1e14_per_cm2": {"Ca": 3.63, "Dy": 3.63}, "method": "Learned potentials made this structure. NEP89 quenched the two films, and PET-MAD relaxed them, and then, with every mass set to 25 u, melted the middle of the stack at 5000 K, held it at 3200 K for 4.5 ps, cooled it to 1400 K in 9 ps and then to 100 K, and relaxed it. r²SCAN in our DFT code at 500 eV (PAW, Γ point, dipole correction) then relaxed it for up to 12 steps, towards 0.12 eV/Å. Atoms tagged 0 stayed where the potentials put them, and those tagged 2 moved as one body. The undoped stacks' and crystalline oxides' values were calculated beforehand in our DFT code, with the same PAW files. A threshold shift is the vacuum step of a blank, which is the same stack with a layer of HfO₂, less this stack's. The learned potential is poor for open 4f shells, so it melted Y in place of Dy, and only the DFT relaxation tells the two apart. There Dy is trivalent, with its 4f electrons held in the core, so their levels are left out of the gap.", "check_against_measurements": "This method missed its check: for six elements, differences between mean shifts were 0.32 V off, where 0.25 was allowed and predicting no change gives 0.44. That supports a large change's direction, and not its size. The other quantities are unchecked. No measured shift was compared for Ca. Measured with Dy alone, in other stacks: about −0.25 V from a 1 nm cap, of which an unknown share reached the interface (Van Elshocht et al., Journal of Vacuum Science and Technology B 27, 209, 2009).", "limits": "There is no silicon channel, gate metal or fixed charge, and the layer was put at the interface by hand. The potentials have no explicit long-range electrostatics. PET-MAD's energies favour large dipoles more than r²SCAN's do, so it probably exaggerates differences between layers. The slab's free faces can set its gap. The melt's height is fixed by an assumed volume for each oxide, which the added thickness mostly repeats.", "note": "This is one small glass. Its step scatters from glass to glass by 0.6 to 1.2 V, depending on the layer, so only the mean of many is a prediction. A state's shares are as our DFT code divides it among the atoms, and another division would give other shares.", "caution": "Some of these results are doubtful; see the notes after them.", "zero_of_the_shifts": "The blank only adds HfO₂ to HfO₂, which should shift nothing, yet its vacuum step lies 0.26 ± 0.05 V from that of the stack with no layer, for an unknown cause. So the zero of these shifts is unsure by about that much, and those from the blank were mostly more negative than the measured ones.", "threshold_shift_of_all_cells_V": {"mean": -0.68, "standard_error": 0.082, "cells": 128, "mean_from_the_stack_with_no_layer": -0.415}, "r2SCAN": {"vacuum_step_hafnia_less_silica_eV": 0.115, "slab_gap_eV": 3.767, "highest_filled_state_shares": {"O": 0.95, "Si": 0.0, "Hf": 0.05, "Dy": 0.0, "Ca": 0.0}, "lowest_empty_state_shares": {"O": 0.64, "Si": 0.19, "Hf": 0.04, "Dy": 0.04, "Ca": 0.09}, "threshold_shift_V": -1.674, "largest_force_left_eV_per_angstrom": 0.118, "dopants": {"Ca": {"effective_coordination_number": 4.43, "oxygen_bond_angstrom": 2.35, "share_of_its_oxygens_on_Si": 0.58, "share_of_its_oxygens_on_Hf": 0.5}, "Dy": {"effective_coordination_number": 4.92, "oxygen_bond_angstrom": 2.231, "share_of_its_oxygens_on_Si": 0.47, "share_of_its_oxygens_on_Hf": 0.59}}, "Si_O_Si_bridges": 42, "oxygens_on_one_Si": 12, "O_O_bonds": 0}, "structure_from_the_learned_potentials": {"cell_angstrom": [10.5, 10.5, 29.0], "elements": "O O Si O O O O Si Si O O Si O O O Si O O Si Si Si O O Si O O O Si O O Si Si O O O O O Si Si O O O Si Si O O Si O O Si O O O O O O O O O Si O Si Si O O O O Si Si O O Si O Hf O Hf O Hf Hf O O Hf Hf O O O O Hf O O O O O O O Hf O Hf O Hf O Hf O O Hf O O Hf O O O Hf O Hf O O O O O Hf O O O Hf O O O O Hf Hf O Hf Hf Hf O O O Hf O O O O O Hf O O O Dy Ca Dy Dy Dy O O Ca Ca O Ca O O O O", "tags": "011101000101001110010010000011001100010010101110111010100001101011110111112211121121222211222112111112122111222222221111121112121221121222211222111111111111111111", "positions_angstrom": [[2.293, 9.936, 7.236], [7.88, 0.548, 9.945], [4.361, 7.574, 11.537], [2.278, 5.798, 10.604], [10.026, 10.475, 7.441], [9.674, 5.443, 14.95], [7.614, 9.796, 6.133], [3.198, 8.731, 6.642], [0.568, 2.601, 8.709], [3.527, 3.774, 13.532], [9.346, 1.275, 5.345], [5.59, 10.248, 12.308], [1.461, 1.271, 8.717], [9.196, 4.045, 5.476], [5.869, 4.208, 12.586], [6.758, 6.56, 9.739], [1.552, 4.74, 18.096], [6.15, 9.936, 8.288], [1.002, 10.329, 8.136], [7.297, 4.281, 11.768], [3.392, 6.002, 7.518], [3.493, 7.612, 7.795], [8.31, 4.984, 12.809], [0.441, 7.893, 5.842], [5.853, 1.203, 6.327], [0.282, 7.858, 7.483], [1.754, 5.787, 7.585], [6.083, 5.442, 6.784], [5.378, 7.042, 10.44], [5.357, 0.265, 10.743], [0.398, 6.431, 8.294], [9.341, 2.633, 6.265], [7.157, 5.111, 10.411], [3.846, 3.881, 10.953], [2.081, 8.043, 5.57], [0.166, 2.857, 7.167], [4.703, 9.292, 6.16], [2.886, 4.494, 9.809], [6.062, 10.117, 6.672], [10.09, 9.16, 5.26], [8.294, 0.071, 15.437], [6.029, 2.026, 8.787], [8.519, 8.965, 15.12], [9.2, 10.286, 6.036], [0.976, 9.422, 9.539], [1.561, 3.68, 9.391], [1.862, 9.198, 10.918], [9.614, 5.577, 7.698], [9.608, 0.78, 11.739], [4.26, 4.595, 12.384], [9.748, 2.494, 9.652], [6.267, 6.156, 8.227], [4.055, 6.235, 12.472], [4.55, 5.86, 6.317], [2.121, 10.445, 11.812], [10.116, 6.56, 5.33], [7.469, 5.895, 6.01], [5.995, 3.833, 6.788], [8.076, 2.392, 7.245], [6.296, 0.559, 9.464], [9.298, 8.916, 13.657], [9.087, 5.544, 6.121], [8.805, 1.711, 10.7], [3.85, 4.76, 8.488], [3.171, 8.265, 10.674], [7.173, 8.099, 15.357], [7.848, 7.682, 10.097], [0.916, 6.432, 11.222], [6.465, 2.39, 7.27], [10.212, 3.225, 13.461], [0.054, 6.512, 9.852], [9.805, 4.768, 13.485], [6.152, 9.852, 20.079], [8.84, 0.889, 17.364], [4.692, 0.484, 21.73], [8.184, 1.745, 23.309], [9.809, 1.788, 18.991], [1.249, 6.055, 19.613], [3.1, 3.331, 18.671], [6.43, 2.896, 23.738], [1.715, 2.083, 17.835], [6.47, 8.605, 18.558], [9.93, 4.331, 22.207], [2.85, 1.83, 20.033], [4.692, 5.733, 21.725], [9.937, 0.455, 23.683], [1.181, 0.489, 21.726], [4.686, 6.993, 23.306], [1.014, 0.314, 14.405], [6.499, 4.535, 19.901], [9.94, 8.146, 23.736], [8.188, 8.461, 21.923], [4.689, 8.46, 21.918], [7.295, 2.02, 17.327], [4.914, 2.251, 18.52], [4.685, 1.745, 23.309], [6.474, 7.112, 19.935], [4.728, 6.032, 19.618], [4.883, 8.757, 12.531], [6.382, 3.678, 17.933], [4.815, 7.427, 17.972], [1.182, 1.746, 23.308], [9.716, 8.384, 16.113], [1.181, 3.213, 21.916], [1.183, 6.996, 23.303], [3.415, 1.486, 15.558], [9.996, 4.585, 19.98], [1.68, 0.758, 16.242], [6.441, 0.455, 23.681], [4.684, 3.207, 21.914], [2.934, 5.704, 23.668], [9.937, 9.583, 22.21], [8.18, 5.739, 21.726], [2.933, 4.326, 22.204], [8.182, 3.212, 21.918], [1.176, 5.736, 21.723], [8.283, 4.659, 17.889], [2.979, 4.639, 20.172], [2.842, 9.851, 19.653], [9.913, 8.504, 18.321], [0.525, 10.251, 17.724], [2.934, 8.143, 23.734], [4.86, 9.935, 17.862], [4.547, 0.594, 19.592], [9.933, 7.063, 19.762], [6.435, 5.704, 23.682], [1.247, 7.559, 18.038], [6.434, 8.145, 23.74], [3.073, 8.493, 18.13], [6.44, 9.579, 22.212], [8.192, 0.488, 21.727], [0.977, 0.746, 19.567], [8.254, 5.86, 19.615], [6.433, 4.33, 22.209], [8.165, 9.698, 18.129], [9.932, 2.897, 23.736], [2.934, 0.454, 23.676], [8.186, 6.993, 23.31], [2.933, 2.895, 23.734], [8.081, 7.215, 17.995], [10.258, 9.677, 20.036], [1.186, 8.463, 21.912], [9.931, 5.705, 23.678], [2.937, 9.579, 22.209], [7.155, 10.034, 12.515], [10.184, 1.912, 16.164], [3.019, 7.134, 19.771], [7.866, 6.046, 16.031], [4.721, 10.076, 15.515], [8.737, 9.144, 11.456], [9.624, 1.223, 13.966], [10.283, 3.585, 17.856], [7.808, 2.762, 11.45], [4.95, 0.742, 13.421], [0.89, 8.476, 14.512], [5.154, 2.945, 14.765], [6.342, 4.427, 16.053], [2.705, 1.55, 13.142], [0.329, 5.634, 12.483], [2.64, 9.328, 16.234], [4.548, 4.711, 18.086], [0.915, 8.015, 11.754]]}, "structure_after_r2SCAN": {"cell_angstrom": [10.5, 10.5, 29.0], "elements": "O O Si O O O O Si Si O O Si O O O Si O O Si Si Si O O Si O O O Si O O Si Si O O O O O Si Si O O O Si Si O O Si O O Si O O O O O O O O O Si O Si Si O O O O Si Si O O Si O Hf O Hf O Hf Hf O O Hf Hf O O O O Hf O O O O O O O Hf O Hf O Hf O Hf O O Hf O O Hf O O O Hf O Hf O O O O O Hf O O O Hf O O O O Hf Hf O Hf Hf Hf O O O Hf O O O O O Hf O O O Dy Ca Dy Dy Dy O O Ca Ca O Ca O O O O", "tags": "011101000101001110010010000011001100010010101110111010100001101011110111112211121121222211222112111112122111222222221111121112121221121222211222111111111111111111", "positions_angstrom": [[2.293, 9.936, 7.236], [7.928, 0.57, 9.797], [4.533, 7.548, 11.513], [2.382, 5.79, 10.54], [10.026, 10.475, 7.441], [9.967, 5.004, 14.913], [7.614, 9.796, 6.133], [3.198, 8.731, 6.642], [0.568, 2.601, 8.709], [3.744, 3.726, 13.49], [9.346, 1.275, 5.345], [5.77, 10.177, 12.19], [1.461, 1.271, 8.717], [9.196, 4.045, 5.476], [6.032, 4.279, 12.424], [6.949, 6.525, 9.67], [1.766, 4.569, 17.645], [6.15, 9.936, 8.288], [1.002, 10.329, 8.136], [7.487, 4.255, 11.692], [3.392, 6.002, 7.518], [3.493, 7.612, 7.795], [8.54, 4.854, 12.775], [0.441, 7.893, 5.842], [5.853, 1.203, 6.327], [0.282, 7.858, 7.483], [1.754, 5.787, 7.585], [6.083, 5.442, 6.784], [5.699, 7.021, 10.577], [5.398, 0.235, 10.685], [0.398, 6.431, 8.294], [9.341, 2.633, 6.265], [7.455, 5.09, 10.321], [3.903, 3.839, 10.936], [2.081, 8.043, 5.57], [0.166, 2.857, 7.167], [4.703, 9.292, 6.16], [2.927, 4.444, 9.806], [6.062, 10.117, 6.672], [10.09, 9.16, 5.26], [8.547, -0.132, 15.048], [6.029, 2.026, 8.787], [8.694, 8.76, 14.742], [9.2, 10.286, 6.036], [1.052, 9.363, 9.497], [1.584, 3.661, 9.394], [2.1, 9.168, 10.781], [9.614, 5.577, 7.698], [9.756, 0.686, 11.473], [4.411, 4.582, 12.338], [9.728, 2.578, 9.594], [6.267, 6.156, 8.227], [4.135, 6.215, 12.412], [4.55, 5.86, 6.317], [2.426, 10.487, 11.522], [10.116, 6.56, 5.33], [7.469, 5.895, 6.01], [5.995, 3.833, 6.788], [8.076, 2.392, 7.245], [6.332, 0.563, 9.43], [9.461, 8.646, 13.282], [9.087, 5.544, 6.121], [8.853, 1.677, 10.595], [3.85, 4.76, 8.488], [3.41, 8.218, 10.539], [7.33, 7.928, 14.983], [8.057, 7.655, 9.785], [1.064, 6.434, 11.196], [6.465, 2.39, 7.27], [10.564, 3.09, 13.066], [0.124, 6.515, 9.87], [10.081, 4.578, 13.363], [6.332, 9.673, 19.627], [9.014, 0.732, 16.99], [4.883, 0.304, 21.284], [8.375, 1.565, 22.863], [9.988, 1.674, 18.539], [1.42, 5.862, 19.176], [3.291, 3.147, 18.23], [6.621, 2.716, 23.292], [1.876, 1.904, 17.425], [6.645, 8.414, 18.127], [10.122, 4.151, 21.76], [3.039, 1.661, 19.599], [4.883, 5.553, 21.278], [10.128, 0.275, 23.237], [1.372, 0.309, 21.279], [4.877, 6.813, 22.86], [1.179, 0.129, 14.019], [6.685, 4.354, 19.486], [10.131, 7.966, 23.29], [8.379, 8.281, 21.476], [4.88, 8.28, 21.471], [7.466, 1.856, 16.806], [5.13, 2.056, 18.11], [4.876, 1.566, 22.863], [6.652, 6.931, 19.5], [4.915, 5.84, 19.179], [4.94, 8.758, 12.546], [6.593, 3.494, 17.55], [4.994, 7.224, 17.534], [1.373, 1.566, 22.862], [9.874, 8.13, 15.717], [1.372, 3.033, 21.47], [1.375, 6.816, 22.856], [3.551, 1.297, 15.225], [10.212, 4.427, 19.511], [1.824, 0.558, 15.867], [6.632, 0.275, 23.234], [4.875, 3.027, 21.468], [3.125, 5.524, 23.222], [10.128, 9.403, 21.763], [8.371, 5.559, 21.279], [3.124, 4.146, 21.758], [8.373, 3.032, 21.472], [1.367, 5.556, 21.276], [8.463, 4.483, 17.49], [3.177, 4.457, 19.722], [2.999, 9.684, 19.205], [10.08, 8.326, 17.928], [0.64, 10.086, 17.298], [3.126, 7.963, 23.288], [5.009, 9.731, 17.435], [4.718, 0.405, 19.163], [10.114, 6.904, 19.368], [6.626, 5.524, 23.236], [1.411, 7.382, 17.624], [6.626, 7.965, 23.293], [3.252, 8.285, 17.737], [6.631, 9.399, 21.766], [8.383, 0.308, 21.281], [1.14, 0.608, 19.148], [8.457, 5.685, 19.199], [6.624, 4.15, 21.762], [8.332, 9.53, 17.708], [10.123, 2.717, 23.29], [3.126, 0.274, 23.23], [8.377, 6.813, 22.864], [3.124, 2.715, 23.288], [8.27, 7.037, 17.588], [10.429, 9.532, 19.602], [1.378, 8.283, 21.466], [10.122, 5.525, 23.232], [3.129, 9.399, 21.763], [7.317, 9.824, 12.208], [10.371, 1.758, 15.752], [3.207, 6.95, 19.339], [8.059, 5.862, 15.664], [4.854, 9.815, 15.143], [8.976, 9.049, 11.177], [9.834, 1.104, 13.669], [10.477, 3.473, 17.305], [7.887, 2.682, 11.443], [5.277, 0.738, 13.291], [1.092, 8.262, 14.237], [5.36, 2.702, 14.606], [6.56, 4.281, 15.683], [2.893, 1.566, 12.918], [0.509, 5.684, 12.5], [2.77, 9.123, 15.834], [4.754, 4.507, 17.646], [1.204, 8.009, 11.686]]}, "notes_on_the_results": {"known_limit": "Where our DFT code holds a lanthanide's 4f shell in the core, it uses pslibrary's PAW files with an added f projector. That projector was set by agreement with VASP, so a repeat in VASP isn't wholly independent. "}, "run_times": ["melt and quench of 2 cells with the learned potential PET-MAD, 64 runs (162 atoms): 2,986 to 5,353 s each on 4 vCPUs (AMD EPYC, Intel Xeon).", "r²SCAN relaxation in our DFT code, 128 runs (162 atoms): 137 to 1,012 s each on 16 vCPUs (AMD EPYC, Intel Xeon).", "HSE06 single point in our DFT code, 4 runs (162 atoms): 480 to 729 s each on 16 vCPUs (AMD EPYC)."]}